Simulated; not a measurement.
{"formula": "SrPdGa6", "space_group": "P4/mmm", "property": "orbital make-up of the electronic states", "method": {"name": "r²SCAN, with Löwdin's projections of the states", "program": "our DFT code", "known_error": "In our tests on 61 crystals, our DFT code and VASP agreed within 0.05 eV on a centre and 1 point on a share nine times in ten, but another choice of orbitals often changes a share by 10 to 60% of itself, and typically moves a centre by 0.1 eV, or by 0.3 for an early metal's d and 0.7 for a metal's p."}, "notes": ["Our DFT code projects the states on free atoms' orbitals, made orthogonal by Löwdin's method, and our own script averages over energy, so counts and shares are approximate.", "A shell's centre is the mean energy of the middle 80% of its filled states, over all its element's atoms, and its marks are the means around their 10% and 90% points. Its count includes its share of the bonds, so a formally empty shell has one too.", "Energies are from the Fermi level, and states are counted down to −12 eV, or −17 for Ga 4s and Ga 4p. A shell may have gaps between its marks, so its centre is a mean and needn't be a level. Weight in a distant band can pull a mark far out, and the centre too.", "Densities of states are of both spins, and are converged to about 5%, except beside narrow peaks and in dips. Those at the Fermi level are averaged over about 0.1 eV, so beside a steep edge they take in its tail.", "The rest of the states lies in shells that aren't named, such as most elements' outer s, or in no orbital, as between the atoms. Most metals' empty p shells aren't projected on, so their neighbours' counts and shares take in part of that weight.", "The empty d shell of Sr is projected on for the shares, and not for the counts.", "The d shell of Sr is wide enough to take in part of the neighbours' states, so its weight at the Fermi level can be too high."], "values": {"filled_shells": {"Pd 4d": {"electrons_per_atom": 9.2, "centre_eV": -3.91, "lower_mark_eV": -5.6, "upper_mark_eV": -2.3}, "Ga 4s": {"electrons_per_atom": 1.1, "centre_eV": -6.69, "lower_mark_eV": -9.8, "upper_mark_eV": -2.3}, "Ga 4p": {"electrons_per_atom": 2.2, "centre_eV": -3.45, "lower_mark_eV": -8.1, "upper_mark_eV": -0.7}}, "states_at_the_fermi_level_per_eV_per_atom": 0.26, "mean_states_per_eV_per_atom_in_ranges_from_the_fermi_level": {"−1.5 to 0 eV": 0.34, "−0.3 to 0 eV": 0.26, "0 to 0.3 eV": 0.31, "0 to 1.5 eV": 0.25}, "shares_at_the_fermi_level_percent": {"Ga 4p": 64, "Ga 4s": 14, "Sr 4d": 12, "Pd 4d": 6, "the rest": 4}, "states_at_the_fermi_level_per_eV_per_atom_of_its_element": {"Sr 4d": 0.24, "Pd 4d": 0.12, "Ga 4s": 0.05, "Ga 4p": 0.22}}, "structure": {"cell": {"a": 4.388, "c": 8.051}, "sites": [["Sr", "1a", 0, 0, 0], ["Pd", "1b", 0, 0, 0.5], ["Ga", "2h", 0.5, 0.5, 0.1541], ["Ga", "4i", 0, 0.5, 0.3317]], "relaxed_in": "r²SCAN", "starting_structure": "a calculated one from the Open Quantum Materials Database"}, "ground_state": {"method": "r²SCAN", "program": "our DFT code", "energy_above_hull_meV_per_atom": 0, "magnetic_order": "none"}, "notes_on_the_results": {"notes": ["Within 1.5 eV of the Fermi level the density of states, per eV and atom and averaged over about 0.1 eV, is highest (0.42) at the lower end of that range. Within 1.5 eV of the Fermi level it is lowest (0.19) at +1.05 eV."]}, "run_times": {"this_property": ["Our DFT code, r²SCAN single point with density of states, 2 runs (8 atoms, 320 k-points, 1,800-point k-mesh for the density of states): 12 to 15 s each on 16 vCPUs (AMD EPYC).", "Of these, the runs added for the analysis of the shells (methods run: r²SCAN) used 3.2 vCPU-minutes.", "Of these, the runs added for the analysis of the Fermi level (methods run: r²SCAN) used 4.0 vCPU-minutes.", "A calculation may also rest on runs that weren't added for it."]}}